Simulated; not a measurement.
{"formula": "K5SbO5", "space_group": "C2", "property": "orbital make-up of the electronic states", "method": {"name": "r²SCAN, with Löwdin's projections of the states", "program": "our DFT code", "known_error": "In our tests on 61 crystals, our DFT code and VASP agreed within 0.05 eV on a centre and 1 point on a share nine times in ten, but another choice of orbitals often changes a share by 10 to 60% of itself, and typically moves a centre by 0.1 eV, or by 0.3 for an early metal's d and 0.7 for a metal's p."}, "notes": ["Our DFT code projects the states on free atoms' orbitals, made orthogonal by Löwdin's method, and our own script averages over energy, so counts and shares are approximate.", "A shell's centre is the mean energy of the middle 80% of its filled states, over all its element's atoms, and its marks are the means around their 10% and 90% points. Its count includes its share of the bonds, so a formally empty shell has one too.", "What a shell has below the lowest energy that is counted, as in the 2s bands of N, O and F, is left out, so its count can be short.", "Energies are from the valence-band top, and states are counted down to −12 eV, or −17 for K 3p and Sb 5s. A shell may have gaps between its marks, so its centre is a mean and needn't be a level. Weight in a distant band can pull a mark far out, and the centre too.", "The shares of the highest filled and the lowest empty state are means over any states that are degenerate with them. Those within 0.3 eV can differ, since a flatter band nearby can outweigh that state.", "These states are calculated without spin–orbit coupling, which would split Sb 5p.", "The remaining notes are on the crystal's structure and ground state.", "The gap in r²SCAN is typically 20 to 30% too narrow, by our tests."], "caution": "Some of these results are doubtful; see the notes after them.", "structure": {"cell": {"a": 11.565, "b": 5.496, "c": 7.061, "beta": 110.84}, "sites": [["K", "2a", 0, 0, 0], ["K", "4c", 0.1653, 0.4708, 0.3368], ["K", "4c", 0.1955, 0.4754, 0.8067], ["Sb", "2b", 0, 0.0107, 0.5], ["O", "2b", 0, 0.3608, 0.5], ["O", "4c", 0.1244, 0.9424, 0.3728], ["O", "4c", 0.1347, 0.9577, 0.773]], "relaxed_in": "r²SCAN", "starting_structure": "a calculated one from the Open Quantum Materials Database"}, "values": {"filled_shells": {"K 3p": {"electrons_per_atom": 5.9, "centre_eV": -12.96, "lower_mark_eV": -13.4, "upper_mark_eV": -12.5}, "Sb 5s": {"electrons_per_atom": 0.8, "centre_eV": -6.89, "lower_mark_eV": -7.1, "upper_mark_eV": -6.8}, "Sb 5p": {"electrons_per_atom": 1.2, "centre_eV": -3.44, "lower_mark_eV": -3.6, "upper_mark_eV": -3.1}, "O 2p": {"electrons_per_atom": 5.2, "centre_eV": -1.4, "lower_mark_eV": -3.7, "upper_mark_eV": -0.4}}, "shares_within_0.3_eV_of_the_valence_band_top_percent": {"O 2p": 97, "the rest": 3}, "shares_within_0.3_eV_of_the_conduction_band_bottom_percent": {"O 2p": 10, "Sb 5s": 2, "Sb 5p": 1, "the rest": 87}, "shares_of_the_highest_filled_state_percent": {"O 2p": 97, "the rest": 3}, "shares_of_the_lowest_empty_state_percent": {"O 2p": 7, "Sb 5s": 2, "Sb 5p": 1, "the rest": 90}}, "ground_state": {"method": "r²SCAN", "program": "our DFT code", "energy_above_hull_meV_per_atom": 57, "magnetic_order": "none"}, "notes_on_the_results": {"notes": ["The highest energy at which K 3p holds most of the states is −12.35 eV, and the next band begins 5.35 eV above that.", "The rest of the states lies in shells that aren't named, such as most elements' outer s, or in no orbital, as between the atoms. At the conduction-band bottom it is so large that the named shells are a poor description. Most metals' empty p shells aren't projected on, so their neighbours' counts and shares take in part of that weight.", "The remaining notes are on the crystal's structure and ground state.", "The crystal lies 57 meV per atom above another structure of this formula, one built by analogy with a form of Na₅TaO₅, in space group C2/c."]}, "run_times": {"this_property": ["Our DFT code, r²SCAN single point with density of states (11 atoms, 100 k-points, 1,296-point k-mesh for the density of states): 78 s on 16 vCPUs (Intel Xeon)."]}}